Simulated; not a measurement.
{"formula": "KSbBr4", "space_group": "C2/c", "property": "spin–orbit splittings at the band edges", "method": {"name": "r²SCAN with spin–orbit coupling", "program": "dft", "known_error": "In our tests on 11 semiconductors with no atom heavier than tellurium, r²SCAN's split-off energies were typically 5% under the measured ones (in Carrier and Wei, arXiv:cond-mat/0403409), while its gaps are usually too narrow, and its spin splittings have had only one test against measurement (Sakano et al., arXiv:1205.3005)."}, "notes": ["The bands, and so the gap, were made self-consistent with spin–orbit coupling, with no atom moved.", "The crystal has an inversion, which with time reversal keeps every level twofold, so no band's spins are split.", "Coordinates of k are in the reciprocal axes of the conventional cell.", "The remaining notes are on the crystal's structure and ground state.", "The gap of a halide in r²SCAN+rVV10 is typically 25 to 35% too narrow, by our tests.", "With spin–orbit coupling a gap in r²SCAN+rVV10 is usually too narrow, so it needn't be nearer the real one than the gap without."], "structure": {"cell": {"a": 8.126, "b": 18.228, "c": 6.774, "beta": 116.51}, "sites": [["K", "4e", 0, 0.1863, 0.25], ["Sb", "4e", 0, 0.4314, 0.25], ["Br", "8f", 0.2249, 0.3297, 0.2143], ["Br", "8f", 0.2254, 0.4456, 0.706]], "relaxed_in": "r²SCAN+rVV10", "starting_structure": "a calculated one from the Alexandria database"}, "values": {"r²SCAN_gap_without_the_coupling_eV": 3.16, "r²SCAN_gap_with_the_coupling_eV": 2.89, "valence_top_at": "near k = (0.6, 0.02, −0.08)", "conduction_bottom_at": "zone-boundary point k = (0, 1, 0)", "valence_spin_splitting_meV": 0, "valence_spin_splitting_coefficient_α_eV_Å": 0, "conduction_spin_splitting_meV": 0, "conduction_spin_splitting_coefficient_α_eV_Å": 0}, "ground_state": {"method": "r²SCAN+rVV10", "program": "dft", "energy_above_hull_meV_per_atom": 47, "magnetic_order": "none"}, "notes_on_the_results": {"notes": ["Without the coupling, neither edge is a threefold level that lies clear of the other bands, so no split-off energy is given."]}, "run_times": {"this_property": ["r²SCAN single point, 2 runs (12 atoms): 8 s (24 k-points) and 34 s (80 k-points) on 4 vCPUs.", "r²SCAN single point with band energies, 3 runs (12 atoms, 24 k-points): from 8 s (bands at 52 k-points) to 10 s (bands at 84 k-points) on 16 vCPUs (AMD EPYC), summing to 28 s.", "r²SCAN single point with band energies, 2 runs (12 atoms, 24 k-points): 10 s (bands at 18 k-points) and 31 s (bands at 34 k-points) on 4 vCPUs.", "r²SCAN+SOC single point with band energies (12 atoms, 24 k-points, with a search for the band edges over many further k-points): 22 s on 16 vCPUs (AMD EPYC).", "Together these used 19 vCPU-minutes."]}}